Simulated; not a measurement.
{"formula": "BaP4O11", "space_group": "P2_1/c", "property": "effective masses", "method": {"name": "r²SCAN without spin–orbit coupling or phonons, as the bare bands' conductivity masses, averaged over each edge's carriers at 300 K", "program": "The DFT code and BoltzTraP2 26.3.1", "known_error": "We have no test on bands as narrow as its holes', whose masses depend strongly on the functional, and whose real carriers often hop as small polarons, while in our tests the electrons' masses of 12 semiconductors were 8% off HSE06's."}, "notes": ["A carrier's mass is the harmonic mean over directions.", "The distance to the next band is the least at one k-point, among the states within 0.1 eV of the edge.", "A density-of-states mass gives the effective density of states at 300 K, and can lie under the conductivity mass where a band isn't parabolic.", "Values are capped at 50 mₑ. A heavier mass is only rough, and the interpolation's noise can make it far too light.", "Coordinates of k are in the reciprocal axes of the conventional cell.", "The remaining notes are on the crystal's structure and ground state.", "The gap in r²SCAN is typically 20 to 30% too narrow, by our tests."], "caution": "The crystal's structure or ground state is in some doubt; see the notes after the results.", "structure": {"cell": {"a": 6.559, "b": 21.686, "c": 8.434, "beta": 110.11}, "sites": [["Ba", "4e", -0.0434, 0.1088, 0.352], ["P", "4e", 0.3374, 0.0648, 0.8076], ["P", "4e", 0.4169, 0.683, 0.5939], ["P", "4e", 0.4518, 0.6956, 0.9581], ["P", "4e", 0.3555, 0.0342, 0.1522], ["O", "4e", 0.1773, 0.0509, 0.642], ["O", "4e", 0.2191, 0.6582, 0.47], ["O", "4e", 0.2505, 0.6813, -0.0085], ["O", "4e", 0.1763, 0.0369, 0.2183], ["O", "4e", 0.2493, 0.0427, -0.0519], ["O", "4e", 0.3848, 0.7097, 0.7555], ["O", "4e", 0.4457, 0.5721, 0.2862], ["O", "4e", 0.3528, 0.1566, 0.4882], ["O", "4e", 0.384, 0.1362, 0.84], ["O", "4e", 0.4283, 0.5385, 0.656], ["O", "4e", 0.5331, 0.735, 0.5279]], "relaxed_in": "r²SCAN", "starting_structure": "a calculated one from the Materials Project"}, "values": {"electron_mass_mₑ": 0.61, "electron_masses_by_direction_mₑ": {"along b": 0.56, "at 7° from the normal to the ab plane": 0.6, "at 7° from a": 0.68}, "electron_density_of_states_mass_mₑ": 0.6, "effective_density_of_conduction_states_at_300_K_per_cm3": 1.2e+19, "conduction_bottom_at": "Γ", "distance_to_the_next_conduction_band_eV": 0.1, "hole_mass_mₑ": "over 50", "hole_masses_by_direction_mₑ": {"at 11° from [10−1]": 34, "at 4° from [101]": "over 50", "along b": "over 50"}, "hole_density_of_states_mass_mₑ": 21, "effective_density_of_valence_states_at_300_K_per_cm3": 2.5e+21, "valence_top_at": "zone-boundary point k = (0.5, 0.5, −0.5)", "distance_to_the_next_valence_band_eV": 0.0}, "ground_state": {"method": "r²SCAN", "program": "dft", "energy_above_hull_meV_per_atom": 14, "magnetic_order": "none"}, "notes_on_the_results": {"notes": ["Holes, whose edge lies at the zone-boundary point k = (0.5, 0.5, −0.5): 33.9 mₑ at 11° from [10−1], 85 at 4° from [101] and 2200 along b, with a harmonic mean of 72. Their density-of-states mass, with all bands and valleys, is 21.3 mₑ. Two bands meet at the edge, to within 5 meV.", "The remaining notes are on the crystal's structure and ground state.", "The crystal's relaxation moved far from the starting structure.", "Another structure of this formula, one from the Materials Project in space group P2_1/c too but with its atoms arranged differently, lies 9 meV per atom below the crystal."]}, "run_times": {"this_property": ["r²SCAN single point with band energies, 6 runs (64 atoms, 10 k-points): from 49 s (bands at 24 k-points) to 5.2 min (bands at 320 k-points) on 16 vCPUs (Intel Xeon), summing to 17 min.", "BoltzTraP2, band interpolation and Boltzmann transport (64 atoms, 16 bands, 384 irreducible k-points): 13 s on 4 vCPUs (AMD EPYC).", "Together these used 4.5 vCPU-hours."]}}